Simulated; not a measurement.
{"property": "capture of carriers at a defect's level", "host": "diamond", "formula": "C", "space_group": "Fd-3m", "defect": "As on a site of C next to Be on a site of C", "symbol": "As_C–Be_C", "level": "(+1/0)", "series": ["Capture at the levels of As_C–Be_C in diamond", "Capture at the (+1/0) level of As_C in diamond, alone and with a neighbouring defect", "Capture at the (+1/0) level of Be_C in diamond, alone and with a neighbouring defect"], "method": "Every value is calculated by DFT, and not measured, in our plane-wave PAW DFT code. Each is under its method's name: the screened hybrid HSE06; DD-r²SCAN, which is r²SCAN with a share of 1/ε∞ = 0.173 of unscreened exact exchange; the middle-range hybrid HISS; or plain r²SCAN, whose gap is too narrow. The cell has 216 sites, on r²SCAN's lattice, with a shifted 2×2×2 k-mesh and smooth cutoffs centred on 390 eV (HSE06, DD-r²SCAN, HISS and r²SCAN). Each charge's start came from a search of many sites, shapes and spins in r²SCAN and HSE06, on an earlier build. HSE06 relaxed those starts. To find two states that a downhill path joins, one charge's structure is then given the other charge and relaxed. Each method relaxed both states at those spins, and followed each along the line through the minima, with closed shells kept unpolarised. Lower electronic states were searched for at both minima's structures, and not at the other points. The points take a looser SCF tolerance than the default, which moved a test's energy by under 0.2 meV. Where the carrier leaves its orbital on the defect, the difference of the two curves is extended as a straight line. Levels have Kumagai and Oba's correction (Phys. Rev. B 89, 195205), and count from that method's own band edges. Cross-sections follow Alkauskas, Yan and Van de Walle (Phys. Rev. B 90, 075202), on each method's anharmonic curves. All take HSE06's electron–phonon coupling with the bands within 26 meV of the edge, uncorrected for the cell's charge, and a point charge's Sommerfeld factor at HSE06's harmonic mean mass. That analysis is by our own code. There is no spin–orbit coupling, dispersion term, vibrational entropy or narrowing of the gap by vibrations.", "lab_check": {"result": "This kind missed most of the marks that were set before it was compared with measurements. Only its levels passed. The figures are HSE06's, mostly for Si, Ge and GaN, and no gate oxide or silicon nitride was checked.", "levels": "Passed in HSE06 and DD-r²SCAN, and missed in the other two. 55 of 57 were found, and missed by 0.13 eV on average (10% of the gap), and by up to 0.67. DD-r²SCAN's missed by 0.13, HISS's by 0.18 and r²SCAN's by 0.28. Differences within a host missed by 0.14 eV, which is 90% of their mean size, though those over 0.2 eV had the right sign in 93% of pairs. The only three in oxides (Ga₂O₃ and ZnO) were all about 0.4 eV too shallow (34 to 71% of their depth). HSE06's gaps of GaN and AlN are 8% too narrow, and the other hybrids' 5 to 16% too wide. Oxides' gaps may be further off.", "relaxation_energies": "Missed. 20 were too large by 0.17 eV on average (53% of the measured mean), as an offset and not a factor, and the other hybrids' were larger still. In GaN about 0.07 eV of that comes from how the measured ones are defined. Changes within a host were good to 28%, and those over 0.1 eV had the right sign in 96% of pairs. Ten phonon energies were 37% too low, largely as they leave out the ions beyond the cell.", "light": "Missed. All 16 energies were too low, by 0.45 eV on average (17%; DD-r²SCAN's missed by 12% and HISS's by 11%) and by up to 1.3 in ZnO, though changes over 0.2 eV within a host all had the right sign. Ten widths in GaN were within 11% on average, but their order was unreliable.", "cross_sections": "Missed badly. 30 of 44 got a value. The 16 that release under three times their relaxation energy were off by a median factor of 10, and by up to 10⁵. The other 14 were off by a median factor of about 6,000, and by up to 10¹⁰ or more, nearly all too low, as were all 7 at attractive centres.", "barriers": "Missed. The cross-sections' own had a value for only 11, which missed by 0.02 eV on average, or as much as their size. Of the 16 classical barriers on the curves, 8 were under 0.1 eV, and the rest were 0.12 to 2.3 eV. So a high barrier or a small cross-section here doesn't show that the real capture is slow."}, "known_error": "A random sample, of 69 levels of 25 defects, was repeated in HSE06 in a cell about twice as large, at one k-point. In gaps over 2 eV the levels moved by 0.3% of the gap on average, the relaxation energies by 1.5% of their mean and the barriers by 5% of theirs. In narrower gaps those were 1.3%, 7% and 27%, the last mostly in a few cases. Cross-sections typically moved under twofold, but at worst by over 10⁵ (in Ge). By the later, fuller set of those repeats, about one in nine distances between the minima, and one in seven Huang–Rhys factors, moved by 10% or more. Searching 26 crossings in all coordinates changed their barriers by about 20% of their mean, and lowered 5 by over 0.1 eV. In a small cell, VASP's HSE06 repeated 172 sums of the two relaxation energies to 0.3% of their mean in the wider gaps, and to 0.5% in the narrower. In one more it ended in another electronic state, and was 55% higher. A barrier that rests on an extended curve is rough. Searching 61 defects again, with three times the random moves, found a lower state at 7 of their 183 stable charges (4%).", "definitions": "Q is the mass-weighted distance along the straight line from the higher charge's minimum (x = 0) to the lower's (x = 1). A charge's relaxation energy is its energy at the other's structure above its own minimum. Its phonon energy is from the cell's curvature along Q about that minimum, and its Huang–Rhys factor counts the phonons in its relaxation. A barrier on the curves is the least classical energy at which the two states meet, with the carrier at its band's edge. Tunnelling or a crossing off the line can make a real activation energy far lower, and a repulsive centre's field adds to it. Marcus's is (released − λ)²/4λ, for the mean relaxation energy λ, where the two are within twofold. A capture is inverted if it releases more than the final charge's relaxation energy. Light's energies are vertical ones, between the level and that band's edge. They're given where they lie in the gap and both charges keep the carrier on the defect, and don't show that it glows. A width is at half height, for a Gaussian. It takes one vibration along the line for all those in the cell, and so is narrower than they would give wherever soft and stiff ones both take part. A cross-section is for direct capture by many phonons alone, into one final structure, and is the coefficient over √(3kT/m), with the density-of-states mass. It leaves out capture through excited or hydrogen-like states, other vibrations, Auger capture and light, so a real one can be far larger. The carrier is taken to be in its band, though many oxides trap holes by themselves. A host's atom between the sites, with an empty site beside it, has sometimes just swung aside by about 1 Å, with its bonds whole. A small v is a vacancy.", "band_gap_eV": {"HSE06": 5.29, "DD-r²SCAN": 5.59, "HISS": 6.02, "r²SCAN": 4.36}, "level_above_valence_band_eV": {"HSE06": 1.61, "DD-r²SCAN": 1.65, "HISS": 1.82, "r²SCAN": 1.11}, "distance_between_the_minima_u½Å": {"HSE06": 1.8, "DD-r²SCAN": 1.78, "HISS": 1.86, "r²SCAN": 1.68}, "longest_move_of_an_atom_Å": {"HSE06": 0.25, "DD-r²SCAN": 0.25, "HISS": 0.26, "r²SCAN": 0.24}, "states": [{"charge": 1, "net_spin_μB": 0, "structure_in_HSE06": "One As lies 0.36 Å from a 4-fold site of C, with 6 C at 1.84 to 2.30 Å and 1 Be at 1.97 Å. One Be lies 0.79 Å from a 4-fold site of C, with 6 C at 1.64 to 1.95 Å and 1 As at 1.97 Å. Those two atoms are 1.97 Å apart.", "relaxation_energy_eV": {"HSE06": 0.65, "DD-r²SCAN": 0.64, "HISS": 0.72, "r²SCAN": 0.55}, "phonon_energy_meV": {"HSE06": 40, "DD-r²SCAN": 40, "HISS": 41, "r²SCAN": 40}, "Huang_Rhys_factor": {"HSE06": 16.0, "DD-r²SCAN": 16.0, "HISS": 18.0, "r²SCAN": 14.0}}, {"charge": 0, "net_spin_μB": 1, "structure_in_HSE06": "One As lies on a 4-fold site of C, with 3 C at 1.80 Å and 1 Be at 1.89 Å. One Be lies 0.53 Å from a 4-fold site of C, with 3 C at 1.62 Å and 1 As at 1.89 Å. Those two atoms are 1.89 Å apart.", "relaxation_energy_eV": {"HSE06": 0.76, "DD-r²SCAN": 0.76, "HISS": 0.85, "r²SCAN": 0.67}, "phonon_energy_meV": {"HSE06": 47, "DD-r²SCAN": 48, "HISS": 48, "r²SCAN": 47}, "Huang_Rhys_factor": {"HSE06": 16.0, "DD-r²SCAN": 16.0, "HISS": 18.0, "r²SCAN": 14.0}}], "electron_capture": {"reaction": "As_C–Be_C(+1) + e⁻ → As_C–Be_C(0)", "centre": "attractive", "energy_released_eV": {"HSE06": 3.69, "DD-r²SCAN": 3.93, "HISS": 4.2, "r²SCAN": 3.25}, "barrier_rests_on_an_extended_curve_in": "HSE06, DD-r²SCAN, HISS and r²SCAN", "barrier_on_the_curves_eV": {"HSE06": "over 2.5", "DD-r²SCAN": "over 2.5", "HISS": "over 2.5", "r²SCAN": "over 2.5"}, "Marcus's_barrier_eV": {"HSE06": "over 2.5", "DD-r²SCAN": "over 2.5", "HISS": "over 2.5", "r²SCAN": "over 2.5"}, "emitted_light_eV": {"HSE06": 2.93, "DD-r²SCAN": 3.17, "HISS": 3.35, "r²SCAN": 2.58}, "its_width_at_0_K_eV": {"HSE06": 0.43, "DD-r²SCAN": 0.43, "HISS": 0.46, "r²SCAN": 0.4}, "absorbed_light_that_frees_the_carrier_eV": {"HSE06": 4.34, "DD-r²SCAN": 4.58, "HISS": 4.92, "r²SCAN": 3.8}, "doubts_on_the_cross_section": "In HSE06 the capture releases over three times its relaxation energy, where one vibration gives far too little, and other routes usually take over. An attractive centre often captures much faster through its hydrogen-like states.", "direct_multiphonon_cross_section_at_300_K_cm²": {"HSE06": "under 1e-24", "DD-r²SCAN": "under 1e-24", "HISS": "under 1e-24", "r²SCAN": "under 1e-24"}, "in_HSE06": {"coupling_eV_per_u½Å": 0.027, "coupling_taken_at": "As_C–Be_C(0)", "Sommerfeld_factor_at_300_K": 17.0}}, "hole_capture": {"reaction": "As_C–Be_C(0) + h⁺ → As_C–Be_C(+1)", "centre": "neutral", "energy_released_eV": {"HSE06": 1.61, "DD-r²SCAN": 1.65, "HISS": 1.82, "r²SCAN": 1.11}, "barrier_rests_on_an_extended_curve_in": "DD-r²SCAN and r²SCAN", "Marcus's_barrier_eV": {"HSE06": 0.29, "DD-r²SCAN": 0.32, "HISS": 0.34, "r²SCAN": 0.1}, "emitted_light_eV": {"HSE06": 0.96, "DD-r²SCAN": 1.01, "HISS": 1.1, "r²SCAN": 0.56}, "its_width_at_0_K_eV": {"HSE06": 0.37, "DD-r²SCAN": 0.36, "HISS": 0.39, "r²SCAN": 0.33}, "absorbed_light_that_frees_the_carrier_eV": {"HSE06": 2.37, "DD-r²SCAN": 2.42, "HISS": 2.67, "r²SCAN": 1.78}, "direct_multiphonon_cross_section_at_300_K_cm²": {"HSE06": 2.3e-19, "DD-r²SCAN": 4.5e-20, "HISS": 2.8e-20, "r²SCAN": 1.4e-16}, "its_range_among_the_hybrids_in_decades": 0.9, "in_HSE06": {"coupling_eV_per_u½Å": 0.051, "coupling_taken_at": "As_C–Be_C(+1)", "Sommerfeld_factor_at_300_K": 1.0, "coefficient_at_300_K_cm³_per_s": 3.4e-12, "cross_section_cm²": {"150 K": 6.2e-20, "450 K": 1.1e-18}, "its_activation_energy_near_300_K_eV": 0.08}}, "agreement_between_methods": {"the_level_lies": {"in the gap's lower half": "HSE06, DD-r²SCAN, HISS and r²SCAN"}, "the_lower_barrier_on_the_curves_is": {"the hole's": "HSE06, DD-r²SCAN, HISS and r²SCAN"}, "the_electron's_capture_is": {"inverted": "HSE06, DD-r²SCAN, HISS and r²SCAN"}, "the_hole's_capture_is": {"inverted": "HSE06, DD-r²SCAN, HISS and r²SCAN"}, "range_of_λ_among_the_hybrids_as_percent_of_its_mean": 11}, "atoms_in_HSE06": {"orbital_that_takes_the_carrier": "By Löwdin's projections at x = 0.5 and one k-point, which can make like atoms differ, it has 34% on As1 (mostly p), 10% on C3 (mostly p), 10% on C2 (mostly p) and 9% on C1 (mostly p), and 3% on the half of the atoms that is furthest from the defect.", "bonds_and_near_distances_that_change_most_Å_from_+1_to_0": ["C7–Be1 1.950 → 2.141", "C9–Be1 1.950 → 2.141", "C8–Be1 1.950 → 2.141", "C2–As1 2.303 → 2.486", "C3–As1 2.303 → 2.486", "C1–As1 2.303 → 2.486"], "columns": "atom | place at x = 0, in Å from the defect's middle | move to x = 1, in Å | moments at x = 0 and 1, in μB", "nearest_atoms": ["As1 | -0.57 0.57 0.57 | -0.10 0.10 0.10 | 0.00 0.23", "Be1 | 0.57 -0.57 -0.57 | -0.15 0.15 0.15 | 0.00 0.07", "C1 | 1.04 -1.04 0.93 | 0.04 -0.04 -0.04 | 0.00 0.10", "C2 | -0.93 -1.04 -1.04 | 0.04 -0.04 -0.04 | 0.00 0.10", "C3 | 1.04 0.93 -1.04 | 0.04 -0.04 -0.04 | 0.00 0.10", "C4 | -1.73 1.73 -0.26 | -0.03 0.03 0.01 | 0.00 0.02", "C5 | 0.26 1.73 1.73 | -0.01 0.03 0.03 | 0.00 0.02", "C6 | -1.73 -0.26 1.73 | -0.03 0.01 0.03 | 0.00 0.02", "C7 | 1.91 -1.91 -0.09 | 0.01 -0.01 0.00 | 0.00 0.03", "C8 | 1.91 -0.09 -1.91 | 0.01 0.00 -0.01 | 0.00 0.03", "C9 | 0.09 -1.91 -1.91 | 0.00 -0.01 -0.01 | 0.00 0.03"]}, "curves_in_HSE06": {"columns": "x | Q in u½Å | the cell's energy in eV above its own minimum, of As_C–Be_C(+1) | of As_C–Be_C(0). Brackets mark a point that the curve leaves out, as one charge's electrons are changing their state there or before it, and a dash one that wasn't obtained.", "points": ["-1.99 | -3.57 | 2.627 | –", "-1.48 | -2.67 | 1.417 | (3.897)", "-0.98 | -1.76 | 0.604 | 2.648", "-0.47 | -0.85 | 0.138 | 1.554", "0.00 | 0.00 | 0.000 | 0.760", "0.25 | 0.45 | 0.040 | 0.441", "0.50 | 0.90 | 0.160 | 0.202", "0.75 | 1.35 | 0.364 | 0.052", "1.00 | 1.80 | 0.653 | 0.000", "1.41 | 2.54 | 1.330 | 0.154", "1.81 | 3.25 | 2.219 | 0.616", "2.20 | 3.96 | 3.344 | 1.413", "2.60 | 4.68 | (4.096) | 2.270"]}, "host_crystal": {"primitive_cell_Å": ["0.0000 1.7799 -1.7799", "-1.7799 -1.7799 0.0000", "0.0000 1.7799 1.7799"], "supercell_matrix": [[-3, 0, 3], [-3, 0, -3], [-3, -6, -3]], "nearest_image_Å": 10.7, "means_over_directions_in_r²SCAN": {"optical_permittivity": 5.78, "static_permittivity": 5.78}, "masses_of_one_band_and_valley_in_HSE06": {"electron": {"density_of_states": 0.48, "harmonic_mean": 0.37}, "hole": {"density_of_states": 0.61, "harmonic_mean": 0.33}}}, "run_times": ["HSE06 relaxation and search for lower electronic states in our DFT code, 3 runs (216 atoms): 23 to 31 s each on one H100.", "HSE06 in our DFT code: both charges' relaxations, the points of both curves, and the searches for lower electronic states (216 atoms): 218 s on one H100.", "HSE06 relaxation of the perfect supercell, and band edges in the primitive cell, in our DFT code (216 atoms): 9 s on one H200.", "HSE06 electron–phonon couplings with the band edges in our DFT code (216 atoms): 114 s on one H100.", "DD-r²SCAN in our DFT code: both charges' relaxations, the points of both curves, and the searches for lower electronic states (216 atoms): 240 s on one H100.", "DD-r²SCAN relaxation of the perfect supercell, and band edges in the primitive cell, in our DFT code (216 atoms): 15 s on one H200.", "HISS in our DFT code: both charges' relaxations, the points of both curves, and the searches for lower electronic states (216 atoms): 225 s on one H100.", "HISS relaxation of the perfect supercell, and band edges in the primitive cell, in our DFT code (216 atoms): 27 s on one H200.", "r²SCAN in our DFT code: both charges' relaxations, the points of both curves, and the searches for lower electronic states (216 atoms): 973 s on 32 vCPUs (AMD EPYC 9755).", "r²SCAN relaxation of the perfect supercell, and band edges in the primitive cell, in our DFT code (216 atoms): 27 s on 32 vCPUs (Intel Xeon)."]}